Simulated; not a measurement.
{"material": "AlN with Lu on 4.17% of the cation sites, stress-free", "wanted": "its permittivity, stiffness and piezoelectric constants", "series": ["AlN with 2 X on cation sites, in a cell of 48 formula units, stress-free: the element X changes", "Wurtzites with 2 Lu on cation sites, in a cell of 48 formula units, stress-free: the host changes", "AlN with n Lu on cation sites, in a cell of 48 formula units, stress-free: the number n changes"], "method": "Plane-wave PAW DFT in our DFT code, at 0 K, in a neutral periodic cell of 48 formula units, Al46Lu2N48, with a smooth cutoff centred at 570 eV (510 in HSE06). Structures were searched with the learned potential PET-MAD, and relaxed on the forces of r²SCAN+rVV10. The cations are in one fixed quasi-random arrangement. The cell's a and c are relaxed, and it keeps its hexagonal shape. Values in r²SCAN, PBEsol, LDA and HSE06 are each relaxed again in that functional, on its own lattice. Gaps are between the last filled and the first empty level on four k-points that include Γ, after a search for lower electronic states. Optical permittivities and Born charges are by perturbation theory, on k-points that our DFT code refines. The ions' harmonic response, the stiffness and the Berry phases are by finite differences on the k-point (¼, ¼, ¼), and in HSE06 on those four points.", "definitions": "Permittivities are relative and at fixed strain, stiffnesses are at fixed field, and piezoelectric constants are the proper ones. All are those of one domain, with no part from moving walls, hopping defects or a change of phase. Axis 3 is c, from a cation to the anion that it bonds along c, and the tensors are averaged about it. d33f = e33/C33 and e31f = e31 − e33·C13/C33 are a clamped film's, kt² = e33²/(e33² + ε₀·ε33·C33), and the sound speed is the longitudinal one at open circuit. The effective polar frequency is that at which one vibration with all the Born charges' strength would give the ions' part of the permittivity. The shifts are means along axis 3, for a field or a strain along it, and linearity is tested only there. Coordinations are Hoppe's effective ones.", "known_errors": ["Mean errors of r²SCAN+rVV10 against measurements at room temperature, with marks that were set beforehand: undoped wurtzites' stiffness, 5% on 15 values (mark 10%); undoped wurtzites' piezoelectric constants, 17% on 6 values (mark 20%); undoped wurtzites' static permittivity, 8% on 5 values (mark 15%); AlScN's stiffness, 5% on 14 values (mark 10%) and 8% on 6 changes with doping (mark 50%); AlScN's piezoelectric constants e, 10% on 11 values (mark 20%) and 22% on 2 changes with doping (mark 50%); AlScN's piezoelectric constants d, 13% on 7 values (mark 30%); d33 in wurtzite alloys other than AlScN, 57% on 4 values (mark 30%), which misses; their gain in d33, 37% on 6 changes with doping (mark 50%); AlN alloys' coupling, 36% on 7 values (mark 30%) and 65% on 2 changes with doping (mark 50%), which misses; AlN alloys' sound speed, 6% on 5 values (mark 7%) and 20% on 3 changes with doping (mark 50%); AlN alloys' static permittivity, 19% on 8 values (mark 20%); wurtzites' optical permittivity, 12% on 11 values (mark 10%) and 37% on 5 changes with doping (mark 50%), which misses.", "For AlN and its alloys alone, the sizes were off by these amounts: static permittivity −35 to +15% (9 values); constants e −13 to +24% (14 values); constants d −22 to +28% (9 values); coupling −4 to +94% (7 values); stiffness −16 to +14% (19 values); optical permittivity −6 to −3% (3 values).", "Most alloys' measured values are films' or resonators', and laboratories differ by up to about half, so that error may not all be the method's. Strained films, GaN's piezoelectric constants and hosts other than AlN, GaN and ZnO weren't checked against measurements.", "Against denser k-meshes, in three alloys, the semilocal permittivities, stiffnesses and e33 moved by 0.2% at most, and the shears' e by under 2%.", "In 8 polar cells VASP, along our DFT code's patterns of shifts, differed on average by 12.6% in the ions' part of ε33, 1.2% in e33 and 0.3% in C33.", "In 12 nitride alloys, the standard deviation between two or three quasi-random arrangements was 0 to 8% in e33, 1 to 12% in d33f and 0 to 5% in ε33."], "phases": {"wurtzite": {"static_permittivity_33": {"r²SCAN+rVV10": 9.47, "r²SCAN": 9.5, "PBEsol": 10.13, "LDA": 9.87, "HSE06": 9.48}, "static_permittivity_11": {"r²SCAN+rVV10": 7.97, "r²SCAN": 8.0, "PBEsol": 8.48, "LDA": 8.29, "HSE06": 7.94}, "optical_permittivity_33": {"r²SCAN+rVV10": 4.49, "r²SCAN": 4.47, "PBEsol": 4.9, "LDA": 4.8, "HSE06": 4.4}, "optical_permittivity_11": {"r²SCAN+rVV10": 4.31, "r²SCAN": 4.29, "PBEsol": 4.67, "LDA": 4.59, "HSE06": 4.23}, "e33_C_per_m2": {"r²SCAN+rVV10": 1.58, "r²SCAN": 1.53, "PBEsol": 1.65, "LDA": 1.71, "HSE06": 1.6}, "e31_C_per_m2": {"r²SCAN+rVV10": -0.62, "r²SCAN": -0.59, "PBEsol": -0.65, "LDA": -0.68, "HSE06": -0.62}, "e15_C_per_m2": {"r²SCAN+rVV10": -0.32, "r²SCAN": -0.31, "PBEsol": -0.35, "LDA": -0.36, "HSE06": -0.33}, "d33_pm_per_V": {"r²SCAN+rVV10": 6.0, "r²SCAN": 5.7, "PBEsol": 7.0, "LDA": 6.9, "HSE06": 6.2}, "d31_pm_per_V": {"r²SCAN+rVV10": -2.4, "r²SCAN": -2.3, "PBEsol": -2.9, "LDA": -2.9, "HSE06": -2.5}, "d15_pm_per_V": {"r²SCAN+rVV10": -2.8, "r²SCAN": -2.6, "PBEsol": -3.3, "LDA": -3.3, "HSE06": -2.8}, "d33f_pm_per_V": {"r²SCAN+rVV10": 4.41, "r²SCAN": 4.28, "PBEsol": 5.02, "LDA": 4.97, "HSE06": 4.54}, "e31f_C_per_m2": {"r²SCAN+rVV10": -1.11, "r²SCAN": -1.07, "PBEsol": -1.21, "LDA": -1.26, "HSE06": -1.14}, "thickness_coupling_kt2_percent": {"r²SCAN+rVV10": 7.7, "r²SCAN": 7.2, "PBEsol": 8.5, "LDA": 8.9, "HSE06": 8.0}, "C33_GPa": {"r²SCAN+rVV10": 357, "r²SCAN": 357, "PBEsol": 329, "LDA": 344, "HSE06": 353}, "C11_GPa": {"r²SCAN+rVV10": 387, "r²SCAN": 386, "PBEsol": 359, "LDA": 377, "HSE06": 385}, "C12_GPa": {"r²SCAN+rVV10": 140, "r²SCAN": 137, "PBEsol": 136, "LDA": 143, "HSE06": 140}, "C13_GPa": {"r²SCAN+rVV10": 113, "r²SCAN": 110, "PBEsol": 112, "LDA": 118, "HSE06": 114}, "C44_GPa": {"r²SCAN+rVV10": 116, "r²SCAN": 117, "PBEsol": 106, "LDA": 110, "HSE06": 116}, "sound_speed_along_c_km_per_s": {"r²SCAN+rVV10": 10.23, "r²SCAN": 10.22, "PBEsol": 9.89, "LDA": 10.02, "HSE06": 10.19}, "gap_eV": {"r²SCAN+rVV10": 4.73, "r²SCAN": 4.74, "PBEsol": 3.98, "LDA": 4.27, "HSE06": 5.45}, "lattice_constants_A": {"r²SCAN+rVV10": [3.129, 4.996], "r²SCAN": [3.132, 5.003], "PBEsol": [3.137, 5.004], "LDA": [3.113, 4.965], "HSE06": [3.131, 4.992]}, "what_explains_them_in_r²SCAN+rVV10": {"c_over_a": 1.597, "mean_u": 0.3825, "least_and_most_buckling_of_a_column_A": [0.44, 0.62], "volume_per_cation_site_A3": 21.18, "density_g_per_cm3": 3.697, "by_element": {"Al": {"coordination": 4.0, "bond_A": 1.893, "bader_charge_e": 2.5, "born_charge_11_33_e": [2.54, 2.69], "shift_against_N_pm_per_MV_per_cm": 0.21, "shift_against_N_pm_per_percent_of_strain": 0.92}, "Lu": {"coordination": 4.0, "bond_A": 2.127, "bader_charge_e": 1.93, "born_charge_11_33_e": [2.81, 3.05], "shift_against_N_pm_per_MV_per_cm": 0.29, "shift_against_N_pm_per_percent_of_strain": 2.51}, "N": {"coordination": 3.9, "bond_A": 1.897, "bader_charge_e": -2.47, "born_charge_11_33_e": [-2.55, -2.71]}}, "effective_polar_frequency_11_33_per_cm": [665, 605], "ions'_part_of_the_permittivity_33": {"linear": 4.98, "between fields of ±1 MV/cm": 4.98}, "with_the_ions_clamped": {"e33_C_per_m2": -0.45, "C33_GPa": 457}, "ions'_part_of_e33_C_per_m2": {"linear": 2.02, "between strains of ±0.5%": 2.02}}}}, "changes": {"from": "AlN, stress-free", "the wurtzite phase's static permittivity along c": {"r²SCAN+rVV10": 0.32, "r²SCAN": 0.33, "PBEsol": 0.34, "LDA": 0.34, "HSE06": 0.33, "methods_agree_on_the_sign": "yes"}, "the wurtzite phase's e33, in C/m²": {"r²SCAN+rVV10": 0.07, "r²SCAN": 0.07, "PBEsol": 0.06, "LDA": 0.07, "HSE06": 0.07, "methods_agree_on_the_sign": "yes"}, "the wurtzite phase's d33 with its plane clamped, in pm/V": {"r²SCAN+rVV10": 0.49, "r²SCAN": 0.47, "PBEsol": 0.54, "LDA": 0.54, "HSE06": 0.52, "methods_agree_on_the_sign": "yes"}, "the wurtzite phase's thickness coupling kt², in %": {"r²SCAN+rVV10": 0.9, "r²SCAN": 0.8, "PBEsol": 0.9, "LDA": 1.0, "HSE06": 0.9, "methods_agree_on_the_sign": "yes"}, "the wurtzite phase's C33, in GPa": {"r²SCAN+rVV10": -27, "r²SCAN": -27, "PBEsol": -25, "LDA": -27, "HSE06": -28, "methods_agree_on_the_sign": "yes"}}, "r²SCAN+rVV10_structure_of_the_wurtzite_phase": {"cell_A": [[9.386, 0.0, 0.0], [0.0, 10.838, 0.0], [0.0, 0.0, 9.992]], "fractional_positions": {"Al": "0.9996 0.0015 0.0001; 0.1651 0.2518 0.9998; 0.0021 0.1673 0.2503; 0.1657 0.4186 0.2500; 0.9970 0.9989 0.5001; 0.1651 0.2565 0.5001; 0.0007 0.1667 0.7493; 0.1666 0.4176 0.7500; 0.9996 0.4998 0.9998; 0.1664 0.7479 0.0005; 0.0027 0.6671 0.2502; 0.1615 0.9138 0.2455; 0.9975 0.4996 0.5001; 0.1624 0.7461 0.4997; 0.0008 0.6657 0.7504; 0.1653 0.9155 0.7555; 0.3325 0.0009 0.0020; 0.5006 0.2501 0.0002; 0.3310 0.1729 0.2464; 0.4993 0.4120 0.2498; 0.5015 0.2552 0.4998; 0.3328 0.1685 0.7551; 0.4986 0.4160 0.7505; 0.3332 0.4998 0.0001; 0.4953 0.7510 0.9957; 0.3295 0.6675 0.2501; 0.5006 0.9179 0.2450; 0.3336 0.5007 0.4992; 0.5030 0.7467 0.5060; 0.3319 0.6660 0.7496; 0.5010 0.9176 0.7556; 0.6681 0.0010 0.0000; 0.8342 0.2488 0.0001; 0.6667 0.1659 0.2494; 0.8347 0.4107 0.2495; 0.6704 0.9983 0.4993; 0.8334 0.2482 0.4999; 0.6665 0.1667 0.7495; 0.8349 0.4146 0.7508; 0.6671 0.4945 0.9960; 0.8382 0.7529 0.9962; 0.8378 0.9210 0.2499; 0.6691 0.4974 0.5066; 0.8351 0.7508 0.5057; 0.6676 0.6661 0.7518; 0.8337 0.9182 0.7502", "Lu": "0.3332 0.0009 0.4930; 0.6669 0.6663 0.2457", "N": "0.0013 0.0042 0.1892; 0.1642 0.2537 0.1893; 0.0017 0.1665 0.4418; 0.1645 0.4213 0.4406; 0.0012 0.0000 0.6912; 0.1670 0.2510 0.6913; 0.0007 0.1670 0.9395; 0.1665 0.4176 0.9406; 0.9980 0.5003 0.1909; 0.1662 0.7475 0.1896; 0.9965 0.6640 0.4414; 0.1473 0.9059 0.4330; 0.9995 0.4996 0.6907; 0.1662 0.7502 0.6907; 0.0011 0.6653 0.9392; 0.1656 0.9154 0.9458; 0.3304 0.0032 0.1978; 0.5002 0.2475 0.1894; 0.3328 0.1889 0.4336; 0.5028 0.4204 0.4412; 0.3326 0.0004 0.7083; 0.4994 0.2497 0.6910; 0.3324 0.1683 0.9451; 0.4978 0.4157 0.9395; 0.3342 0.4999 0.1917; 0.4802 0.7582 0.1813; 0.3340 0.6678 0.4421; 0.5195 0.9048 0.4328; 0.3332 0.4999 0.6898; 0.4993 0.7509 0.6967; 0.3313 0.6651 0.9385; 0.5009 0.9187 0.9443; 0.6686 0.0002 0.1896; 0.8353 0.2459 0.1910; 0.6655 0.1660 0.4411; 0.8330 0.4141 0.4413; 0.6661 0.9999 0.6906; 0.8335 0.2488 0.6902; 0.6668 0.1672 0.9402; 0.8357 0.4145 0.9398; 0.6673 0.4794 0.1830; 0.8526 0.7611 0.1835; 0.6700 0.6633 0.4612; 0.8339 0.9162 0.4414; 0.6673 0.4977 0.6968; 0.8348 0.7510 0.6959; 0.6673 0.6662 0.9469; 0.8338 0.9192 0.9390"}}, "run_times": ["one phase's search with PET-MAD, and its r²SCAN+rVV10 relaxations in our DFT code, 2 runs (96 atoms): 165 to 227 s each on 4 vCPUs (AMD EPYC).", "r²SCAN+rVV10 relaxations and responses to fields and strains, for 1 phase, in our DFT code (96 atoms): 845 s on 8 vCPUs (AMD EPYC).", "the phases relaxed again in r²SCAN, in our DFT code, with steps from PET-MAD (96 atoms): 83 s on 4 vCPUs (AMD EPYC).", "r²SCAN relaxations and responses to fields and strains, for 1 phase, in our DFT code (96 atoms): 509 s on 8 vCPUs (AMD EPYC).", "the phases relaxed again in PBEsol, in our DFT code, with steps from PET-MAD (96 atoms): 65 s on 4 vCPUs (AMD EPYC).", "PBEsol relaxations and responses to fields and strains, for 1 phase, in our DFT code (96 atoms): 551 s on 8 vCPUs (AMD EPYC).", "the phases relaxed again in LDA, in our DFT code, with steps from PET-MAD (96 atoms): 45 s on 4 vCPUs (AMD EPYC).", "LDA relaxations and responses to fields and strains, for 1 phase, in our DFT code (96 atoms): 349 s on 8 vCPUs (AMD EPYC).", "HSE06 relaxations and responses to fields and strains, for 1 phase, in our DFT code (96 atoms): 112 s on one H200."]}